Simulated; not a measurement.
{"step": "NH3* + O* → NH2* + OH*", "face": "IrSi(011)", "about": "Part of a network of reactions for the thermal atomic layer deposition of IrSi on itself. The slab was cut from the crystal at rev-vdW-DF2's lattice (a = 5.556, b = 3.295, c = 6.265 Å), and is 7.4 Å thick, with its lowest 50% of atoms held and Si outermost. In rev-vdW-DF2 it had the lowest surface energy, by only 1 to 3%, of 38 endings of 9 low-index faces that aren't polar, each in its smallest cell, at chemical potentials midway between those of the film's equilibria with its two neighbouring solids. In rev-vdW-DF2's tests of this slab with Cl, CO and an adatom, a finer k-mesh than the energies' moved an energy of adsorption by up to 0.03 eV (1.6%), and more held layers by 0.07 eV (4.1%), where the percentages are of those energies' mean size.", "method": "Plane-wave PAW DFT in our DFT code. rev-vdW-DF2 made the structures and vibrations, from starts that learned potentials proposed, and r²SCAN+rVV10, optB88-vdW and RPBE are single points on those structures. optB88-vdW is close kin to rev-vdW-DF2, so their agreement shows little, and RPBE has no dispersion, so it binds large fragments too weakly. A star marks what is adsorbed. Each fragment is alone in its cell on a clean face, where a film that grows is crowded and rough. Energies are electronic, with no zero-point energy unless they say so. The slab is Ir48Si48, with its lowest 48 atoms held, in a cell of 1.57 nm² by 22.5 Å, with a dipole correction. Its k-mesh is 2×2 shifted for structures and 2×2 shifted for energies, which are extrapolated from a Gaussian smearing of 0.2 eV. Each energy had a search for lower electronic states. rev-vdW-DF2's also tested for a magnet, and the other methods have spin only where it found one. Wavenumbers are with the slab held still, so by the reduced mass the stretch of a bond to one of its atoms is too low, by up to about half where that atom is much the lighter. Reactants and products are each at their lowest found, and apart, from runs that aren't among those timed here. Atoms count as bonded within 1.22 times the sum of their covalent radii plus 0.1 Å, and hollows of different stacking aren't told apart.", "search": "The learned potential PET-MAD began 18 scans and 40 guesses with the bonds half made, and refined the lowest, which it also tried at 24 other places. Another learned potential climbed from 32 copies of the lowest tops. DFT tried 1 of the lowest paths, and a lower one may exist. Moves between sites and conformers are taken to be faster than the step. One calculator jumped between all these structures, which is the likely cause of any warning on its trajectory's energy.", "known_errors": ["Against 15 barriers of small molecules on Ru, Rh, Ir and NiAl, derived from measurements (three are those of functionals that match molecular beams, one of them RPBE), the mean absolute error was 0.41 eV (46% of the mean size) in rev-vdW-DF2, 0.50 (55%) in r²SCAN+rVV10, 0.35 (39%) in optB88-vdW and 0.16 (18%) in RPBE. On average rev-vdW-DF2 put the 7 from the gas 0.56 eV (77%) too low, the 5 splittings on the surface 0.29 eV (31%) too low and the 3 recombinations 0.28 eV (22%) too high. In rev-vdW-DF2, 29 differences between them of over 0.2 eV (0.87 on average) were 58% off, and 86% had the right sign. So rev-vdW-DF2 missed our pass mark (0.2 eV and 25%, with differences under 50% off and 85% right in sign). RPBE met it. Trends between faces are barely tested. No measured case had a halogen, a precursor or a large ligand, or was on Mo or a silicide.", "A random 162 steps were searched again on PET-MAD alone, about three times as hard and from another seed. In rev-vdW-DF2 its top was over 0.1 eV lower (about 14% of a typical barrier) in 24, and that much higher in 11. Only 10 of the lower ones were converged saddles that lead to the products, and those were at most 0.5 eV lower.", "As a test of the program alone, VASP made r²SCAN+rVV10 single points on the same structures for 1099 steps of smaller fragments without spin. Its barriers differed from our DFT code's by a mean 0.004 eV (0.6% of their mean size), and by at most 0.03."], "outcome": "The top is a saddle that was converged on DFT's forces, with a negative curvature along its mode. DFT relaxations from its two sides gave the structures before and after it. Those could stop at 0.05 eV/Å, so either may be a shelf and no true minimum. The saddle's mode hardly changes the reacting N–H or H–O distance, so it's mainly another motion, such as a turn, a slide or an approach to the slab.", "top_above_the_reactants_eV": {"rev-vdW-DF2": -0.37, "r²SCAN+rVV10": -0.4, "optB88-vdW": -0.32, "RPBE": -0.32, "range": "0.08 eV, 23% of their mean size (0.08 eV without RPBE)"}, "reaction_energy_eV": {"rev-vdW-DF2": -1.09, "r²SCAN+rVV10": -1.16, "optB88-vdW": -1.12, "RPBE": -1.19, "range": "0.10 eV, 9% of their mean size (0.07 eV without RPBE)", "signs": "agree"}, "rates": {"about": "By transition-state theory, at kT/h over the highest in free energy of the top and the two sides, with no tunnelling, diffusion or count of equivalent paths. Where two fragments meet, a constant is per site, and is to be multiplied by both coverages. The adsorbate's atoms vibrate harmonically on a rigid slab, with imaginary modes and those under 50 cm⁻¹ raised to that, which understates the entropy of what is loosely bound.", "°C": [200, 300, 400], "forward": "In every method its free energy only falls, so it's at the theory's ceiling of kT/h, about 1e13 per s.", "backward": {"rev-vdW-DF2_zero_point_change_to_the_top_eV": 0.06, "rev-vdW-DF2_prefactor_over_the_top_at_300_°C_per_s": "3.3e+11", "log10_rate_constant_per_s": {"rev-vdW-DF2": [0.4, 2.6, 4.1], "r²SCAN+rVV10": [-0.3, 2.0, 3.6], "optB88-vdW": [0.0, 2.3, 3.9], "RPBE": [-0.7, 1.6, 3.3], "range": [1.1, 1.0, 0.8], "range_without_RPBE": [0.7, 0.6, 0.5]}}}, "in_rev-vdW-DF2": {"apart": {"NH3*": "N to 1 Si", "O*": "O to 1 Ir and 1 Si", "NH2*": "N to 1 Si", "OH*": "O to 1 Si"}, "along_the_path": {"before": {"eV_against_the_top_on_the_structures_mesh": -0.03, "parting_N1–H3_Å": 1.07, "forming_H3–O5_Å": 1.7, "bonded": "N to 1 Si; O to 1 Ir and 1 Si"}, "top": {"eV_against_the_top_on_the_structures_mesh": 0.0, "parting_N1–H3_Å": 1.09, "forming_H3–O5_Å": 1.61, "bonded": "N to 1 Si; O to 1 Si"}, "after": {"eV_against_the_top_on_the_structures_mesh": -0.7, "parting_N1–H3_Å": 2.95, "forming_H3–O5_Å": 0.97, "bonded": "N to 1 Si; O to 1 Si"}}, "at_the_top": {"bonds_to_the_slab_Å": {"N1–Si(s)": [1.9], "O5–Si(s)": [1.61]}, "own_bonds_Å": {"N1–H2": 1.03, "N1–H3": 1.09, "N1–H4": 1.03}, "bader_charge_e": -1.35, "bader_charges_e": {"N1": -1.31, "H2": 0.4, "H3": 0.51, "H4": 0.4, "O5": -1.35}, "work_function_eV": {"clean": 4.95, "with_it": 4.58}, "largest_move_of_a_slab_atom_Å": 0.23, "wavenumbers_cm-1": "88i 118 190 292 384 430 725 769 867 1316 1534 1589 2341 3345 3424", "structure_Å": "N1 0.00 0.00 1.93; H2 0.86 -0.41 2.32; H3 0.08 1.09 1.94; H4 -0.80 -0.30 2.49; O5 0.10 2.61 1.40; Si(s) -0.21 -0.34 0.07; Si(s) 1.06 2.93 0.14"}}, "notes": ["In rev-vdW-DF2, r²SCAN+rVV10, optB88-vdW, RPBE the top lies below the reactants or the products, so the barrier is only the rise to the higher of those."], "notes_on_the_results": {"doubts": ["The minimum just before the top, with the reactants side by side, lies 0.41 eV below them apart, so the barrier from there is that much higher."]}, "run_times": ["a search for a fragment's poses with the learned potential PET-MAD (100 atoms): 163 s on 16 vCPUs (AMD EPYC).", "a search for a step's saddles with the learned potential PET-MAD (101 atoms): 1,137 s on 16 vCPUs (AMD EPYC).", "rev-vdW-DF2 search for a saddle and its ends in our DFT code, with the learned potential PET-MAD choosing the steps (101 atoms): 1,939 s on 16 vCPUs (Intel Xeon).", "rev-vdW-DF2 relaxation of a slab in our DFT code (96 atoms): 55 s on 16 vCPUs (AMD EPYC).", "rev-vdW-DF2 single point on a slab in our DFT code, with a search for lower electronic states, 3 runs (96 to 101 atoms): 24 to 246 s each on 16 vCPUs (AMD EPYC).", "r²SCAN+rVV10 single point on a slab in our DFT code, with a search for lower electronic states, 2 runs (96 to 101 atoms): 126 to 395 s each on 16 vCPUs (AMD EPYC, Intel Xeon).", "optB88-vdW single point on a slab in our DFT code, with a search for lower electronic states, 2 runs (96 to 101 atoms): 24 to 34 s each on 16 vCPUs (AMD EPYC).", "RPBE single point on a slab in our DFT code, with a search for lower electronic states, 2 runs (96 to 101 atoms): 22 to 30 s each on 16 vCPUs (AMD EPYC).", "searches for saddles and their ends with a learned potential, and not DFT (101 atoms): 19 s on one shared H100.", "rev-vdW-DF2 force constants of an adsorbate by finite differences in our DFT code (101 atoms): 616 s on 16 vCPUs (AMD EPYC)."]}